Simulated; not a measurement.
{"formula": "Cs5P5Se12", "space_group": "P-4", "property": "relaxed structure and ground state", "method": {"name": "BEEF-vdW", "program": "VASP 6.6.1", "in_general": "The crystal is relaxed with density functional theory in VASP, a plane-wave PAW code, using BEEF-vdW, a nonlocal van der Waals functional that was trained on molecules, solids and surfaces, with spin. DFT starts from a learned potential's guess (PET-MAD or PET-OMat) where that lies near the starting structure, and from the starting structure too where the guess goes far. A few collinear magnetic orders are tried wherever a moment survives, and the relaxation keeps the starting symmetry unless such an order lowers it. All this is at 0 K, for perfectly ordered crystals, without zero-point energy, spin–orbit coupling or a Hubbard U. VASP gives the energies, forces and stresses, and our own optimiser moves the atoms and the cell, with the stress corrected for the finite cutoff."}, "structure": {"cell": {"a": 14.367, "c": 7.847}, "sites": [["Cs", "2e", 0, 0, 0.2481], ["Cs", "4h", 0.0312, 0.322, 0.2555], ["Cs", "4h", 0.3144, 0.346, 0.7255], ["P", "2g", 0, 0.5, 0.7513], ["P", "4h", 0.114, 0.7419, 0.746], ["P", "4h", 0.1999, 0.6057, 0.7306], ["Se", "4h", 0.0312, 0.3158, 0.7455], ["Se", "4h", 0.1263, 0.5192, 0.9431], ["Se", "4h", 0.1485, 0.8212, 0.5156], ["Se", "4h", 0.1497, 0.8127, 0.984], ["Se", "4h", 0.1674, 0.5366, 0.4899], ["Se", "4h", 0.3449, 0.6239, 0.792]], "relaxed_in": "BEEF-vdW", "starting_structure": "a measured one from the Crystallography Open Database", "before_relaxation": {"space_group": "P-4", "cell": {"a": 13.968, "c": 7.546}, "sites": [["Cs", "2e", 0, 0, 0.2477], ["Cs", "4h", 0.0355, 0.324, 0.2544], ["Cs", "4h", 0.3124, 0.3453, 0.7288], ["P", "2g", 0, 0.5, 0.754], ["P", "4h", 0.1125, 0.7436, 0.7463], ["P", "4h", 0.1994, 0.6076, 0.7322], ["Se", "4h", 0.0355, 0.3129, 0.7479], ["Se", "4h", 0.1275, 0.5222, 0.9526], ["Se", "4h", 0.1473, 0.822, 0.5089], ["Se", "4h", 0.1492, 0.8144, 0.991], ["Se", "4h", 0.1651, 0.5356, 0.4867], ["Se", "4h", 0.3466, 0.6302, 0.7868]]}}, "values": {"volume_Å3_per_atom": 36.81, "density_g_per_cm3": 3.62, "formation_energy_eV_per_atom": -0.643, "band_gap_eV": 1.5, "least_direct_gap_eV": 1.55, "magnetic_order": "none"}, "measured": ["Measured at 292 K: a = 13.968 Å and c = 7.546 Å (Chung et al., Chemical Communications, 2007; COD 7102351). The relaxed volume is 10.0% larger. In the measured cell, the relaxed fractional coordinates put every atom within 0.10 Å of its measured place."], "notes_on_the_results": {"notes": ["Relaxed Cs₅P₅Se₁₂: space group P-4, 44 atoms in the primitive cell, 36.81 Å³ per atom, 3.62 g/cm³", "Neighbours: Cs1 has 8 Se at 3.82 to 4.02 Å, 2 Cs at 3.89 and 3.95 Å and 2 P at 4.05 Å [2 more Se at 4.56 Å]. Cs2 has 10 Se at 3.73 to 4.09 Å. Cs3 has 9 Se at 3.75 to 4.16 Å [1 more Se at 4.74 Å]. P1 has 4 Se (2 at 2.37 and 2 at 2.68 Å, the nearest two 101° apart). P2 has 3 Se (2 at 2.19 and 1 at 2.24 Å), 1 P at 2.32 Å and 1 Cs at 4.05 Å. P3 has 3 Se (1 at 2.15, 1 at 2.18 and 1 at 2.33 Å) and 1 P at 2.32 Å. Se1 has 2 P at 2.24 and 2.68 Å (102° apart) and 3 Cs (1 at 3.85, 1 at 4.00 and 1 at 4.09 Å). Se2 has 2 P at 2.33 and 2.37 Å (87° apart) and 3 Cs (1 at 3.99, 1 at 4.04 and 1 at 4.05 Å). Se3 and Se4 have 1 P at 2.19 Å and 5 Cs at 3.73 to 4.06 Å. Se5 has 1 P at 2.18 Å and 4 Cs at 3.75 to 4.09 Å. Se6 has 1 P at 2.15 Å and 3 Cs (1 at 3.89, 1 at 4.05 and 1 at 4.16 Å).", "Formation energy: −0.643 eV per atom, from bcc Cs (space group Im-3m), black P (space group Cmce; measured enthalpies usually start from red P or else from white P, which lies higher) and trigonal Se (space group P3_121).", "Magnetism: no moments survive from a start with parallel spins.", "Band gap (BEEF-vdW): 1.50 eV, indirect, from Γ to M. The least direct gap is 1.55 eV, at Γ."]}, "run_times": {"this_calculation": ["The learned potential PET-MAD, first guess at the structure, which DFT may not use (44 atoms): 14 s on 4 vCPUs (AMD EPYC).", "VASP, BEEF-vdW single point (44 atoms, 4 k-points, spin-polarised, light settings): 5.8 min on 32 vCPUs (AMD EPYC).", "The learned potential PET-OMat, finite-difference Hessian to precondition DFT's relaxation, 2 runs (44 atoms): 13 s each on 4 vCPUs (AMD EPYC).", "VASP, BEEF-vdW relaxation, 2 runs (44 atoms): 19 min (4 k-points, 5 steps) and 29 min (16 k-points, 3 steps) on 32 vCPUs (AMD EPYC).", "VASP, BEEF-vdW single point with band energies (44 atoms, 8 k-points, bands at 17 k-points): 16 min on 32 vCPUs (AMD EPYC).", "Together these used 38 vCPU-hours."]}}